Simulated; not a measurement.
{"formula": "SrAg2NpCl8", "space_group": "P-1", "property": "relaxed structure and formation energy", "method": {"name": "r²SCAN+rVV10", "program": "dft", "known_error": "On compounds of Pa to Cm in our tests, with or without rVV10, it missed over 50 measured formation enthalpies by 0.07 to 0.08 eV per atom and 147 volumes by 2.2% on average."}, "notes": ["A learned potential took the relaxation's first steps, and DFT finished it. No distortion of lower symmetry was looked for, except any that an order of spins or orbitals brings, so the crystal may be unstable against one.", "The values with spin–orbit coupling rest on a further run, with no atom moved and the spins started along c. All the others leave it out. With Pa to Cm we haven't tested the coupling's effect on the formation energy against measurement, and it can differ much between functionals and between programs.", "The hull is built from a list of measured and predicted phases of these elements, in the same method. Most of those were relaxed by a learned potential and then loosely by DFT, which in a few left the potential's cell as it was.", "In our tests the cohesive energies of 22 transition metals missed by 0.4 eV per atom on average, and a compound carries its elements' errors in proportion.", "In our tests the cohesive energies of Th to Cm missed by up to 1 eV per atom.", "A label such as Cl1 counts that element's sites, in the structure's order.", "Our list of phases has no other structure of this formula, so none was compared.", "A partly filled 5f shell has several states in r²SCAN, and a calculation can end in one that is up to 0.1 eV per atom above the lowest, with another gap and another ranking of the magnetic orders.", "The moments on neptunium are the spins alone, without the orbital moment, which opposes the spin and is usually as large or larger. The real moments on neptunium, and their order, may be quite different, or they may vanish.", "Neptunium has no stable isotope, so this crystal is radioactive.", "r²SCAN+rVV10 can choose the wrong magnetic order, or give one to a crystal that really has none."], "caution": "Some of these results are doubtful; see the notes after them.", "structure": {"cell": {"a": 6.416, "b": 6.413, "c": 8.555, "alpha": 70.53, "beta": 89.52, "gamma": 79.17}, "sites": [["Ag", "2i", 0.5148, 0.2813, 0.2003], ["Sr", "1a", 0, 0, 0], ["Np", "1b", 0, 0, 0.5], ["Cl", "2i", 0.0793, 0.2768, 0.2045], ["Cl", "2i", 0.1305, 0.2292, 0.6673], ["Cl", "2i", 0.3763, 0.7636, 0.5103], ["Cl", "2i", 0.4182, 0.7399, 0.0815]], "relaxed_in": "r²SCAN+rVV10", "before_relaxation": {"source": "a calculated one from the Alexandria database", "space_group": "P-1", "cell": {"a": 6.685, "b": 6.969, "c": 8.655, "alpha": 75.77, "beta": 89.89, "gamma": 79.37}, "sites": [["Ag", "2i", 0.4822, 0.3549, 0.1999], ["Sr", "1a", 0, 0, 0], ["Np", "1b", 0, 0, 0.5], ["Cl", "2i", 0.1087, 0.2311, 0.2294], ["Cl", "2i", 0.129, 0.2023, 0.6844], ["Cl", "2i", 0.3535, 0.7632, 0.5225], ["Cl", "2i", 0.3919, 0.7411, 0.0586]]}}, "values": {"formation_energy_eV_per_atom": -1.819, "energy_above_hull_meV_per_atom": 56, "cohesive_energy_eV_per_atom": 3.79, "band_gap_eV": 1.19, "gap_is_direct": false, "least_direct_gap_eV": 1.2, "density_g_per_cm3": 4.21, "volume_Å3_per_atom": 27.12, "magnetic_order": "ferromagnetic", "kind_of_order_is_decided_in_this_method": false, "net_moment_μB_per_formula_unit": 3.0, "formation_energy_with_spin_orbit_eV_per_atom": -1.816, "band_gap_with_spin_orbit_eV": 1.24, "dimensions_of_bonding": 3, "is_polar": false, "nearest_neighbours_Å": {"Ag–Cl": 2.48, "Np–Cl": 2.58, "Sr–Cl": 2.84}, "neighbours": {"Ag": "4 Cl at 2.48 to 2.80 Å [AgCl₄, with angles of 89 to 154°]", "Sr": "6 Cl (2 at 2.84, 2 at 2.93 and 2 at 2.98 Å) [SrCl₆ octahedron, angles 74 to 106°]", "Np": "6 Cl (2 at 2.58, 2 at 2.61 and 2 at 2.67 Å) [NpCl₆ octahedron, angles 85 to 95°]", "Cl1": "1 Np at 2.67 Å, 1 Ag at 2.80 Å and 1 Sr at 2.98 Å", "Cl2": "1 Np at 2.61 Å and 1 Sr at 2.93 Å", "Cl3": "1 Ag at 2.48 Å and 1 Np at 2.58 Å", "Cl4": "2 Ag at 2.49 and 2.72 Å and 1 Sr at 2.84 Å"}, "shortest_distances_of_other_pairs_Å": {"Ag–Ag": 3.61, "Ag–Np": 3.8, "Ag–Sr": 3.97}, "lowest_mixture_of_other_formulas": [{"formula": "Ag2NpCl6", "space_group": "Pnnm", "share_of_atoms": 0.75, "formation_energy_eV_per_atom": -1.523, "structure_is_from": "OQMD"}, {"formula": "SrCl2", "space_group": "Pnma", "share_of_atoms": 0.25, "formation_energy_eV_per_atom": -2.932, "structure_is_by_analogy": true}], "energy_above_that_mixture_meV_per_atom": 56}, "notes_on_the_results": {"notes": ["The lowest orders that were compared lie within 1 meV per magnetic atom of each other, so in this method the crystal would order only below about 10 K, if at all, unless other pairs of spins couple more strongly.", "The crystal's relaxation moved far from the starting structure.", "Through its 4 Cl, Ag shares an edge with 1 Ag, and corners with 3 Sr and 2 Np. Through its 6 Cl, Sr shares edges with 2 Np, and corners with 6 Ag. Through its 6 Cl, Np shares edges with 2 Sr, and corners with 4 Ag.", "The formation energy is relative to fcc Ag, fcc Sr (ferromagnetic in r²SCAN+rVV10, unlike the real metal; the moments lower that metal by about 8 meV per Sr atom), α-Np and Cl₂ molecules.", "The SrCl₂ in the mixture lies 9 meV per atom below a measured form, which is in space group Fm-3m (COD 1541509).", "The magnetic order is undecided, since the lowest states are too close to rank with confidence.", "The band gap is indirect, from the zone-boundary point k = (0.5, 0.5, 0.5) to the zone-boundary point k = (0, 0, 0.5). Both edges of the gap belong to the majority spin. The least direct gap within one spin lies at the zone-boundary point k = (0.5, 0.5, 0.5). r²SCAN puts the filled 5f levels of neptunium too high and the empty ones too low, so the real gap may be much wider than r²SCAN's, as it was by 1.5 to 2 eV in our tests of three dioxides. Here k is in the reciprocal axes of the conventional cell."]}, "run_times": {"relaxation_and_ground_state": ["The learned potential PET-OMat, first guess at the structure, which DFT may not use (12 atoms): 6 s on 4 vCPUs (AMD EPYC).", "r²SCAN+rVV10 single point, 22 runs (spin-polarised): from 20 s (12 atoms, 48 k-points, light settings) to 6.8 min (24 atoms, 72 k-points) on 16 vCPUs, summing to 37 min.", "r²SCAN+rVV10 single point (12 atoms, 40 k-points, light settings): 62 s on 4 vCPUs (Intel Xeon).", "r²SCAN+rVV10 relaxation, 2 runs (12 atoms, spin-polarised): 50 s (40 k-points, 2 steps) and 8.6 min (36 k-points, 14 steps) on 16 vCPUs.", "r²SCAN+rVV10 single point with band energies, 4 runs (12 atoms, spin-polarised): from 37 s (18 k-points, bands at 17 k-points) to 2.9 min (144 k-points, bands at 145 k-points) on 16 vCPUs, summing to 6.2 min.", "r²SCAN+rVV10+SOC single point with band energies (12 atoms, 18 k-points, bands at 17 k-points): 2.5 min on 16 vCPUs (Intel Xeon).", "Together these used 15 vCPU-hours."]}}